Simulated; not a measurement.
{"formula": "Sc4Zr3O12", "space_group": "P-1", "property": "band gap", "method": {"name": "HSE06, without phonons or spin–orbit coupling, but for the values that name the coupling", "program": "dft"}, "notes": ["Coordinates of k are in the reciprocal axes of the conventional cell."], "structure": {"cell": {"a": 6.165, "b": 6.194, "c": 12.251, "alpha": 99.39, "beta": 99.42, "gamma": 99.76}, "sites": [["Sc", "2i", 0.1051, 0.3227, 0.3192], ["Sc", "2i", 0.1071, 0.316, 0.821], ["Sc", "2i", 0.1778, 0.8586, 0.9456], ["Sc", "2i", 0.3626, 0.3954, 0.5938], ["Zr", "2i", 0.1855, 0.8587, 0.4435], ["Zr", "2i", 0.3605, 0.3882, 0.0946], ["Zr", "2i", 0.4937, 0.9958, 0.7513], ["O", "2i", 0.0744, 0.1766, 0.4599], ["O", "2i", 0.0807, 0.4291, 0.1596], ["O", "2i", 0.078, 0.4167, 0.659], ["O", "2i", 0.0834, 0.1807, 0.9618], ["O", "2i", 0.176, 0.8991, 0.7785], ["O", "2i", 0.1806, 0.9059, 0.2806], ["O", "2i", 0.3216, 0.5825, 0.4637], ["O", "2i", 0.3227, 0.5817, 0.9637], ["O", "2i", 0.4047, 0.0599, 0.0881], ["O", "2i", 0.4131, 0.0604, 0.5883], ["O", "2i", 0.4364, 0.326, 0.2886], ["O", "2i", 0.4405, 0.317, 0.7994]], "relaxed_in": "r²SCAN", "starting_structure": "a calculated one from the Materials Project"}, "values": {"band_gap_eV": 5.82, "gap_type": "indirect", "valence_top_at": "Γ", "conduction_bottom_at": "zone-boundary point k = (0.5, −0.5, 0)", "least_direct_gap_eV": 5.87, "least_direct_gap_at": "zone-boundary point k = (0.5, −0.5, 0)", "band_gap_with_spin_orbit_eV": 5.82}, "ground_state": {"method": "r²SCAN", "program": "dft", "energy_above_hull_meV_per_atom": 20, "band_gap_eV": 4.63, "magnetic_order": "none"}, "notes_on_the_results": {"notes": ["Spin–orbit coupling doesn't change the gap in r²SCAN on this structure, and so is taken not to change HSE06's."], "on_the_method": {"known_error": "In our tests on crystals other than halides to which it gave 4 to 6 eV, HSE06 missed 14 measured band gaps by 0.4 eV on average, nearly always too narrow, and 28 edges of absorption by as much, either way."}}, "run_times": {"this_property": ["HSE06 single point with band energies (38 atoms, 18 k-points, bands at 10 k-points): 62 s on 16 vCPUs (AMD EPYC).", "r²SCAN+SOC single point with band energies (38 atoms, 24 k-points, with a search for the band edges over many further k-points): 56 s on 16 vCPUs (AMD EPYC).", "Together these used 31 vCPU-minutes.", "Of these, the runs added for a study of the band edges with spin–orbit coupling (methods run: r²SCAN+SOC) used 15 vCPU-minutes.", "A calculation may also rest on runs that weren't added for it."]}}